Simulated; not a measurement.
{"formula": "Zn2GeSiP4", "space_group": "I-4", "property": "vacancy", "of": {"defect": "Ge vacancy", "ends_as": "P on Ge's site beside a vacancy of P", "charge": 0}, "method": {"name": "r²SCAN supercell, relaxed in a fixed cell", "program": "dft", "known_error": "In 25 pure metals the vacancy's energy was 0.3 eV from the measured one on average and up to 1.1 eV off, and five vacancies other than O's in compounds with a gap were 0.2 to 1.1 eV too low; no alloy or metallic compound was checked, and of magnetic compounds only two oxides, whose O vacancies were 0.3 and 0.9 eV too high."}, "notes": ["It is in a supercell of 64 atoms that repeats every 10.8 Å.", "In the compound the chemical potential of Ge is at most its element's, and wherever it is lower, the vacancy costs less by as much.", "Only the neutral defect was calculated, though in a crystal with a gap a charged one may cost less.", "The remaining notes are on the crystal's structure and ground state.", "The gap in r²SCAN is typically 20 to 30% too narrow, by our tests."], "caution": "Some of these results are doubtful; see the notes after them.", "structure": {"cell": {"a": 5.413, "c": 10.595}, "sites": [["Zn", "2a", 0, 0, 0], ["Zn", "2c", 0, 0.5, 0.25], ["Ge", "2b", 0, 0, 0.5], ["Si", "2d", 0, 0.5, 0.75], ["P", "8g", 0.2395, 0.2563, 0.6277]], "relaxed_in": "r²SCAN", "starting_structure": "a calculated one from the Open Quantum Materials Database"}, "values": {"formation_energy_with_its_atom_put_in_its_element_eV": 2.82, "element_as": "Ge (space group Fd-3m)", "change_of_net_moment_muB": 0.0}, "ground_state": {"method": "r²SCAN", "program": "dft", "energy_above_hull_meV_per_atom": 0, "magnetic_order": "none"}, "notes_on_the_results": {"notes": ["With no atom moved, it would take 4.85 eV in a run without spin, and perhaps far less with spin.", "Relaxing moves the nearest atoms: 4 P by 0.04 to 2.22 Å inwards. One P atom moves into the empty site and leaves its own, so the defect is an antisite beside a vacancy of P. The distances that shorten by 0.4 Å or more, to under 3.6 Å, are 3 P–P from 3.81 to 2.25 Å.", "The crystal's gap in r²SCAN is 1.39 eV, and the vacancy leaves no level deep in it, and no free electrons or holes. Its filled levels lie up to about 0.2 eV above the valence band.", "A learned potential (PET-OMat) gave DFT its first guess. It also pushed the atoms around this vacancy to look for other minima, and the lowest that it reached in that way led DFT to a higher form. Five further starting structures for DFT had a new bond or two between the vacancy's anions, or one anion moved into the empty site. One of the second kind gave the lowest form. Also relaxed: the same site from a pushed guess, 1.47 eV higher (its largest move is P's 1.02 Å and its shortest new contact is P–P at 2.32 Å); the same site from a starting structure with bonded anions, 1.52 eV higher (its largest move is P's 0.72 Å and its shortest new contact is P–P at 2.36 Å); the same site from its first guess, 1.58 eV higher (its largest move is P's 0.72 Å and its shortest new contact is P–P at 2.37 Å)."]}, "run_times": {"this_property": ["The learned potential PET-OMat, relaxations of a supercell with a vacancy (63 atoms, 1 defect position): 38 s on 16 vCPUs (AMD EPYC).", "r²SCAN relaxation in a fixed cell, 15 runs (9 k-points): from 26 s (63 atoms, 9 steps) to 99 s (63 atoms, 20 steps) on 16 vCPUs (AMD EPYC), summing to 14 min.", "r²SCAN single point, 27 runs (63 atoms): from 12 s (9 k-points) to 57 s (9 k-points, spin-polarised) on 16 vCPUs (AMD EPYC), summing to 16 min.", "r²SCAN single point, 2 runs (8 atoms): 4 s (128 k-points) and 9 s (72 k-points) on 4 vCPUs.", "Together these used 8.1 vCPU-hours.", "Its runs, timed or not, include those on the perfect crystal, but not any shared ones behind its element's energy."]}}